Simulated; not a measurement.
{"formula": "Mg9Si5", "space_group": "P6_3/m", "property": "refractive index and optical absorption", "method": {"name": "r²SCAN by independent particles, moved to HSE06's gap, without excitons, local fields, phonons or spin–orbit coupling", "program": "dft", "known_error": "In our tests on 54 crystals with direct gaps over 1.2 eV, it missed the refractive index measured below the gap by 3% on average, while Abbe numbers were about a quarter too high, and absorption near the edge was often only half the measured."}, "caution": "The crystal's structure or ground state is in some doubt; see the notes after the results.", "values": {"refractive_index_at_long_wavelengths": 4.81, "electronic_permittivity": 23.1, "refractive_index_at_589_nm": 5.32, "refractive_index_at_589_nm_by_polarisation": {"across c": 4.89, "along c": 6.14}, "birefringence_at_long_wavelengths": 0.073, "birefringence_at_589_nm": 1.253, "abbe_number": null, "onset_of_direct_absorption_at_1_per_μm_eV": 1.12, "onset_above_band_gap_eV": 0.95, "onset_of_direct_absorption_at_10_per_μm_eV": 1.36, "direct_absorption_at_589_nm_per_μm": 61, "efficiency_of_an_ideal_solar_cell_0.5_μm_thick_by_direct_absorption_percent": 0.4}, "structure": {"cell": {"a": 7.141, "c": 12.287}, "sites": [["Mg", "6h", 0.3459, 0.0719, 0.25], ["Mg", "12i", 0.0843, 0.679, 0.0831], ["Si", "2c", "1/3", "2/3", 0.25], ["Si", "4e", 0, 0, 0.1007], ["Si", "4f", "1/3", "2/3", 0.5871]], "relaxed_in": "r²SCAN", "starting_structure": "a calculated one from the Materials Project"}, "ground_state": {"method": "r²SCAN", "program": "dft", "energy_above_hull_meV_per_atom": 70, "magnetic_order": "none"}, "notes_on_the_results": {"notes": ["Every transition is moved up by 0.15 eV, which makes the least direct gap 0.45 eV, as in HSE06. The band gap in HSE06 is 0.17 eV, and without phonons nothing is absorbed between the two.", "The transition across r²SCAN's least direct gap, at Γ, is forbidden or nearly so: its Kane energy 2|p|²/m is under 0.01 eV. The first transition at that point whose mean Kane energy is 1 eV or more lies 1.26 eV higher.", "Direct absorption that is under 1 per μm, but can still matter in a thick piece, begins at the least direct gap of 0.45 eV.", "Some polarisation reaches 1 per μm at 0.99 eV, and at 1.13 eV all of them do, a spread of 0.14 eV. By axis, it is first reached at 1.13 eV across c and 0.99 eV along c.", "Up to 7 eV, the mean ε₂, smoothed, has a peak of 41 at 2.5 eV.", "Light of 589 nm lies above the direct gap, so the index there is the real part of a complex one, which we haven't tested and which can change fast with the wavelength. The mean index doesn't rise from 656 nm to 486, where it is 5.84 and 5.10, so it has no Abbe number.", "Sunlight (AM1.5G) offers 69.0 mA/cm² above the band gap of 0.17 eV, of which a film 500 nm thick on a mirror, with no reflection at its front, absorbs 47.3. With only the radiative loss of a perfect absorber with that gap, a film's efficiency would be 0.4%.", "The onsets share the error of HSE06's gap. In our tests on 27 semiconductors to which it gave under 1 eV, HSE06 missed the measured gap by 0.2 eV on average.", "The remaining notes are on the crystal's structure and ground state.", "Learned potentials relaxed some other structures of this formula and put them higher, and DFT didn't calculate them, so one may still be lower.", "In r²SCAN, a gap as narrow as this crystal's is often half the real one, or less."]}, "run_times": {"this_property": ["HSE06 single point with band energies, 2 runs (28 atoms, 48 k-points): 3.1 min (bands at 3 k-points) and 4.5 min (bands at 4 k-points) on 16 vCPUs (AMD EPYC).", "r²SCAN single point with independent-particle optics (28 atoms, 75 k-points, 105 empty bands): 25 min on 4 vCPUs (AMD EPYC).", "r²SCAN single point with independent-particle optics (28 atoms, 75 k-points, 1 k-point for the optics, 34 empty bands): 10 s on 16 vCPUs (Intel Xeon).", "Together these used 3.8 vCPU-hours."]}}